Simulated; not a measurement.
{"step": "SiH3N(CH3)2* → SiH2N(CH3)2* + H*", "covered_by": "CH2CHCH2*, 2 in the cell, or 1.7 a nm²", "face": "NiSi(111)", "about": "Part of a network of reactions for the thermal atomic layer deposition of NiSi on itself. The slab was cut from the crystal at rev-vdW-DF2's lattice (a = 5.156, b = 3.364, c = 5.600 Å), and is 8.2 Å thick, with its lowest 57% of atoms held and Ni and Si outermost. In rev-vdW-DF2 it had the lowest surface energy, by only 1 to 3%, of 39 endings of 9 low-index faces that aren't polar, each in its smallest cell, at chemical potentials midway between those of the film's equilibria with its two neighbouring solids. In rev-vdW-DF2's tests of this slab with Cl, CO and an adatom, a finer k-mesh than the energies' moved an energy of adsorption by up to 0.01 eV (0.8%), a wider cell (where the site was the same) by 0.009 eV (0.7%), and more held layers by 0.03 eV (2.3%), where the percentages are of those energies' mean size.", "method": "Plane-wave PAW DFT in our DFT code. rev-vdW-DF2 made the structures and vibrations, from starts that learned potentials proposed, and r²SCAN+rVV10, optB88-vdW and RPBE are single points on those structures. optB88-vdW is close kin to rev-vdW-DF2, so their agreement shows little. RPBE has no dispersion, so it binds large fragments too weakly, to the slab and to each other. A star marks what is adsorbed. Energies are electronic, with no zero-point energy unless they say so. PET-MAD ran with D3 dispersion. The slab is Ni42Si48, with its lowest 51 atoms held, in a cell of 1.16 nm² by 25 Å, with a dipole correction. Its k-mesh is 2×2 shifted for structures and 3×3 shifted for energies, which are extrapolated from a Gaussian smearing of 0.2 eV. Each energy had a search for lower electronic states. rev-vdW-DF2's also tested for a magnet, and the other methods have spin only where it found one. In a bond or a structure the slab's atoms are marked (s) and the layer's (l), and z is from the slab's highest atom under the layer alone. Atoms count as bonded within 1.22 times the sum of their covalent radii plus 0.1 Å, and hollows of different stacking aren't told apart. Wavenumbers are with the slab held still, so by the reduced mass the stretch of a bond to one of its atoms is too low, by up to about half where that atom is much the lighter. The layer is held still too, so the stretch of a heavy atom's bond to one of its light atoms can be several times too low. The layer's copies are spectators, and whatever the equation names is added to them. Every structure has that same count, which stay whole on the slab but are arranged anew, and its energy is taken against the layer alone, as its own search arranged it, which needn't be the lowest way. What is added can squeeze the spectators into the rest of a small cell, which can cost more than on a wide face at this coverage. Only a metal atom that is added, bare or in a complex, may bond to spectators, and not if one of its ligands is their like. Any other bond to one counts as another species, and so as another step. Whether such a layer would form, or last at a process's temperature, isn't tested here. Each reactant and product is at its lowest found, in a cell of its own with the whole layer. But SiH3N(CH3)2* was sought by landing the free molecule, so a lower form may lie behind a barrier. A path may pass through such a form, and the values still count from the given one.", "the_layer_alone_in_rev-vdW-DF2": {"copies_by_their_bonds": {"C to 1 Si (×3)": 2}}, "search": "The learned potential PET-MAD began 18 scans and 40 guesses with the bonds half made, tried tops in 64 further arrangements of the spectators, and refined the lowest. DFT tried 3 of its lowest paths, and a lower one may exist. Moves between sites, of the spectators too, are taken to be faster than the step.", "known_errors": ["Against 15 barriers of small molecules on Ru, Rh, Ir and NiAl, derived from measurements (three are those of functionals that match molecular beams, one of them RPBE), the mean absolute error was 0.41 eV (46% of the mean size) in rev-vdW-DF2, 0.50 (55%) in r²SCAN+rVV10, 0.35 (39%) in optB88-vdW and 0.16 (18%) in RPBE. On average rev-vdW-DF2 put the 7 from the gas 0.56 eV (77%) too low, the 5 splittings on the surface 0.29 eV (31%) too low and the 3 recombinations 0.28 eV (22%) too high. In rev-vdW-DF2, 29 differences between them of over 0.2 eV (0.87 on average) were 58% off, and 86% had the right sign. So rev-vdW-DF2 missed our pass mark (0.2 eV and 25%, with differences under 50% off and 85% right in sign). RPBE met it. Trends between faces are barely tested. No measured case had a halogen, a precursor or a large ligand, or was on Mo or a silicide.", "That check is of clean faces. Among spectators only two values were checked, water's binding among O on Ru and CO's barrier to burning among O on Rh (with 0.44 of a layer, against the measured 0.5), and the mean absolute error was 0.18 eV (20% of the mean size) in rev-vdW-DF2, 0.33 (37%) in r²SCAN+rVV10, 0.18 (21%) in optB88-vdW and 0.27 (30%) in RPBE. These are too few for a pass.", "A lower arrangement may exist. A fragment that is no step's reactant has seldom had such a start.", "Of 161 random states and tops on covered faces, a search twice as long from another seed found one lower by over 0.1 eV for 29 (18%), by 1.12 eV at most, and only a higher one for 25. It found one for 1 of the 2 that had none.", "In 14 random cases with no spin in the narrower cells, VASP's r²SCAN+rVV10 gave the saddles' heights over their two ends within 0.008 eV of this program's on average (1.0% of their mean size), and 0.04 eV at worst."], "outcome": "The top is a saddle that was converged on DFT's forces, with a negative curvature along its mode. DFT relaxations from its two sides gave the structures before and after it. Those could stop at 0.05 eV/Å, so either may be a shelf and no true minimum.", "top_above_the_reactants_eV": {"covered": {"rev-vdW-DF2": 0.06, "r²SCAN+rVV10": 0.06, "optB88-vdW": 0.06, "RPBE": 0.06, "range": "0.00 eV, of values near zero (0.00 eV without RPBE)"}, "clean": {"rev-vdW-DF2": 0.08, "r²SCAN+rVV10": 0.06, "optB88-vdW": 0.13, "RPBE": 0.12}}, "top_above_the_free_molecule_eV": {"covered": {"rev-vdW-DF2": -0.87, "r²SCAN+rVV10": -1.01, "optB88-vdW": -0.8, "RPBE": 0.41, "range": "1.42 eV, 184% of their mean size (0.21 eV without RPBE)", "signs": "differ, but only by RPBE's"}, "clean": {"rev-vdW-DF2": -1.13, "r²SCAN+rVV10": -1.33, "optB88-vdW": -1.11, "RPBE": 0.03}}, "rise_of_the_top_from_the_clean_face_eV": {"rev-vdW-DF2": 0.26, "r²SCAN+rVV10": 0.32, "optB88-vdW": 0.31, "RPBE": 0.38, "range": "0.12 eV, 38% of their mean size (0.06 eV without RPBE)", "signs": "agree"}, "entrance": "PET-MAD pressed the molecule through the layer onto the slab and lifted it off in several ways, and DFT relaxed only the highest point of the lowest one or two, with the height of its centre held and springs that keep its bonds from stretching far, which can raise it. A point whose layer then moved by over 0.8 Å is passed over, so the easiest way in may be lower. It lay 4.4 Å from the slab, and at -0.28 eV against the free molecule in rev-vdW-DF2. So no clear barrier over the gas was seen, but the potential may hide one further in.", "rates": {"about": "By transition-state theory, at kT/h over the highest in free energy of the top and the two sides, with no tunnelling, diffusion or count of equivalent paths. Where two fragments meet, a constant is per site, and is to be multiplied by both coverages. The adsorbate's atoms vibrate harmonically on a rigid slab, with imaginary modes and those under 50 cm⁻¹ raised to that, which understates the entropy of what is loosely bound. They leave out the layer's own vibrations and the entropy of its arrangements. The products apart have no energy here, so no rise to them is counted.", "°C": [200, 300, 400], "forward": {"rev-vdW-DF2_zero_point_change_to_the_top_eV": -0.05, "rev-vdW-DF2_prefactor_over_the_top_at_300_°C_per_s": "1.4e+13", "log10_rate_constant_per_s": {"rev-vdW-DF2": [13.0, 13.1, 13.1], "r²SCAN+rVV10": [12.9, 13.0, 13.1], "optB88-vdW": [12.9, 13.0, 13.1], "RPBE": [12.9, 13.0, 13.1], "range": [0.1, 0.1, 0.0], "range_without_RPBE": [0.1, 0.1, 0.0]}}, "from_the_gas": {"about": "Of an ideal gas that is trapped at every collision, and then either leaves or takes this step, on 15 sites a nm². It assumes a free way to where the path begins, which may be a ready hole in the layer, so the real chance may be orders of magnitude lower.", "collisions_per_site_and_s_at_10_Pa": [9300.0, 8500.0, 7800.0], "log10_chance_per_collision_if_the_way_in_is_free": {"rev-vdW-DF2": [0.0, 0.0, -0.1], "r²SCAN+rVV10": [0.0, 0.0, 0.0], "optB88-vdW": [0.0, 0.0, -0.2], "RPBE": [-10.3, -9.4, -8.8], "range": [10.3, 9.4, 8.8], "range_without_RPBE": [0.0, 0.0, 0.2]}}}, "in_rev-vdW-DF2": {"apart": {"SiH3N(CH3)2*": "N to 1 Si; Si to 1 Ni and 1 Si; H to 1 Ni", "H*": "H to 1 Si"}, "along_the_path": {"before": {"eV_against_the_top_on_the_structures_mesh": -0.05, "parting_Si10–H12_Å": 1.81, "bonded": "N to 1 Si; Si to 1 Ni and 2 Si; H to 1 Ni"}, "top": {"eV_against_the_top_on_the_structures_mesh": 0.0, "parting_Si10–H12_Å": 2.36, "bonded": "N to 1 Si; Si to 1 Ni and 2 Si; H to 1 Ni"}, "after": {"eV_against_the_top_on_the_structures_mesh": -0.07, "parting_Si10–H12_Å": 3.04, "bonded": "N to 1 Si; Si to 1 Ni and 2 Si; H to 1 Ni and 1 Si"}}, "at_the_top": {"bonds_to_the_slab_Å": {"N5–Si(s)": [2.06], "Si10–Ni(s)": [2.33], "Si10–Si(s)": [2.67, 2.88], "H12–Ni(s)": [1.5]}, "own_bonds_Å": {"C1–N5": 1.49, "N5–C6": 1.49, "N5–Si10": 1.92, "Si10–H11": 1.51, "Si10–H13": 1.51}, "bader_charge_e": -0.28, "bader_charges_e": {"C1": 0.28, "N5": -1.43, "C6": 0.28, "Si10": 1.97}, "work_function_eV": {"the_layer_alone": 4.2, "with_it": 3.74}, "wavenumbers_cm-1": "271i 82 85 117 205 224 251 256 297 320 355 442 447 469 520 672 807 872 941 993 1071 1098 1140 1195 1377 1404 1415 1418 1435 1437 1859 2040 2057 2917 2926 2986 2991 3020 3022", "to_the_nearest_spectators_Å": ["H12–C(l) 2.56", "H7–H(l) 2.64"], "structure_Å": "C1 0.00 0.00 2.66; H2 0.05 -1.02 2.27; H3 0.33 0.01 3.71; H4 -1.04 0.35 2.60; N5 0.87 0.90 1.85; C6 0.77 2.27 2.42; H7 -0.26 2.63 2.30; H8 1.05 2.27 3.48; H9 1.44 2.94 1.87; Si10 2.69 0.27 1.88; H11 2.52 -0.96 2.73; H12 4.81 -0.25 0.99; H13 3.31 1.24 2.86; Si(s) 0.15 0.78 -0.07; Si(s) 1.65 -1.19 -0.37; Ni(s) 3.78 -0.31 -0.10; Si(s) 3.33 1.95 -0.10; C(l) 6.22 -2.32 1.54; H(l) -2.28 4.33 2.46"}}, "notes": ["SiH3N(CH3)2* is bound differently on the clean face (N to 1 Si), so the two faces' values are of unlike states.", "On the clean face, the saddle's mode hardly changes the reacting Si–H distance, so it's mainly another motion, such as a turn, a slide or an approach to the slab.", "The two faces' tops are bound in unlike ways, so their difference includes a change of path.", "In RPBE the reactant lies above the free molecule at this structure, so barriers and rates from that state mean little there."], "doubts": ["Some of these results are doubtful; see the notes after them."], "notes_on_the_results": {"doubts": ["In rev-vdW-DF2 1 of 6 starts of SiH3N(CH3)2* didn't stay as they were. The lowest of those became SiH2N(CH3)2* + H*, 0.47 eV below the given state, which may be short-lived.", "In rev-vdW-DF2 1 of 5 starts of SiH3N(CH3)2* on the clean face didn't stay as they were. The lowest of those became SiH2N(CH3)2* + H*, 0.48 eV below the given state, which may be short-lived.", "On PET-MAD 13 of 112 starts of SiH3N(CH3)2* on the clean face broke up, so it may split as it lands. Its state is only the lowest that stayed whole."]}, "run_times": ["a search for a fragment's layers with the learned potential PET-MAD (154 atoms): 4,420 s on 16 vCPUs (AMD EPYC).", "anneals by molecular dynamics, and relaxations with a learned potential, and not DFT (106 atoms): 54 s on one shared H100.", "relaxations with a learned potential, and not DFT (106 atoms): 1 s on one shared H100.", "rev-vdW-DF2 relaxation of a slab in our DFT code, 3 runs (106 atoms): 57 to 127 s each on 16 vCPUs (AMD EPYC).", "rev-vdW-DF2 single point on a slab in our DFT code, with a search for lower electronic states, 4 runs (106 to 119 atoms): 37 to 511 s each on 16 vCPUs (AMD EPYC).", "a search for a fragment's poses with the learned potential PET-MAD (103 atoms): 1,214 s on 16 vCPUs (AMD EPYC).", "a search for a step's saddles with the learned potential PET-MAD, 2 runs (103 to 119 atoms): 1,332 to 1,587 s each on 16 vCPUs (AMD EPYC).", "a search for a fragment's poses among spectators with the learned potential PET-MAD (119 atoms): 1,288 s on 16 vCPUs (AMD EPYC).", "rev-vdW-DF2 search for a saddle and its ends in our DFT code, with the learned potential PET-MAD choosing the steps (119 atoms): 1,031 s on 16 vCPUs (AMD EPYC).", "r²SCAN+rVV10 single point on a slab in our DFT code, with a search for lower electronic states, 2 runs (106 to 119 atoms): 200 to 218 s each on 16 vCPUs (AMD EPYC, Intel Xeon).", "optB88-vdW single point on a slab in our DFT code, with a search for lower electronic states, 2 runs (106 to 119 atoms): 78 to 101 s each on 16 vCPUs (AMD EPYC).", "RPBE single point on a slab in our DFT code, with a search for lower electronic states, 2 runs (106 to 119 atoms): 63 to 70 s each on 16 vCPUs (AMD EPYC).", "rev-vdW-DF2 force constants of an adsorbate by finite differences in our DFT code, 3 runs (119 atoms): 475 to 736 s each on 16 vCPUs (AMD EPYC)."]}